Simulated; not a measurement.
{"formula": "Na2SrPuF8", "space_group": "I-4m2", "property": "Bader charges", "method": {"name": "r²SCAN+U (U = 1 eV on Pu), with Bader's analysis of the density", "program": "our DFT code", "known_error": "In our tests on over 100 crystals, our DFT code's and VASP's mean charges of an element differed by 0.01 e in the median, and by about 0.3 e at most, in perchlorates, where our DFT code's match a calculation with all the electrons."}, "notes": ["A Bader charge is not an oxidation state: in a salt it's usually smaller, and in an alloy it also counts how the atoms share the space.", "Our own script averages the atoms' charges, and gives any maximum of the density on a bond between two like atoms of a non-metal or metalloid to those atoms.", "The values leave out spin–orbit coupling.", "The remaining notes are on the crystal's structure and ground state.", "r²SCAN+U can choose the wrong magnetic order, or give one to a crystal that really has none."], "caution": "The crystal's structure or ground state is in some doubt; see the notes after the results.", "structure": {"cell": {"a": 5.538, "c": 11.162}, "sites": [["Na", "2a", 0, 0, 0], ["Na", "2c", 0, 0.5, 0.25], ["Sr", "2b", 0, 0, 0.5], ["Pu", "2d", 0, 0.5, 0.75], ["F", "16j", 0.2348, 0.2621, 0.8677]], "relaxed_in": "r²SCAN+U (U = 1 eV on Pu)", "starting_structure": "a calculated one from the Alexandria database"}, "values": {"mean_charges_e": {"Na": 0.92, "Sr": 1.72, "Pu": 2.79, "F": -0.79}, "mean_basin_volumes_Å3": {"Na": 8.4, "Sr": 15.9, "Pu": 15.3, "F": 15.2}}, "ground_state": {"method": "r²SCAN+U", "program": "our DFT code", "energy_above_hull_meV_per_atom": 1, "magnetic_order": "ferromagnetic", "kind_of_order_is_decided_in_this_method": false}, "notes_on_the_results": {"notes": ["The remaining notes are on the crystal's structure and ground state.", "The ground state's moments on plutonium are the spins alone, without the orbital moments that spin–orbit coupling brings. The real moments on plutonium, and their order, may be quite different, or they may vanish.", "The magnetic order is undecided, since the lowest states are too close to rank with confidence.", "An order of the f orbitals shifts atoms by up to 0.03 Å, which is averaged out in the structure that is given."]}, "run_times": {"this_property": ["Our DFT code, r²SCAN+U single point with Bader charges (12 atoms, 240 k-points, spin-polarised): 82 s on 16 vCPUs (Intel Xeon)."]}}